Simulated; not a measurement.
{"material": "amorphous BeO on monolayer MoS₂", "family": "amorphous insulators on monolayer channels", "design": {"channel": "MoS2", "host": "Be", "guest": null, "share": 0.3, "nitrogen": 0}, "what": "one periodic stack of amorphous BeO and monolayer MoS₂, with two interfaces", "formula": "Be84Mo12H8O88S24", "method": "A stack is periodic, with one perfect trigonal prismatic sheet of 12 formula units between the two faces of a film of the insulator. The film was melted and quenched alone by the learned potential PET-MAD, with every mass set to 25 u, and four hydrogens on each face, which extra anions balance (two H₂O in an oxide). Restraints kept it within 21 Å, the anions apart, and each hydrogen on an anion near its face. That potential, with D3's dispersion, laid the sheet on the film and set the stack's height. Then r²SCAN+rVV10 relaxed its atoms for up to about eight steps at Γ, and r²SCAN at one other k-point lined up the sheet and the film's middle by the potentials at their atoms. The insulator's edges are medians over 6 cells of the glass alone, which PET-MAD quenched and r²SCAN relaxed. They are from PBE0 with 1/ε∞ of exact exchange, in one snapshot of PET-MAD's zero-point and 300 K vibrations. The sheet is cut from the 2H crystal, as r²SCAN+rVV10 relaxes that. Its edges are the free sheet's in HSE06, each moved as spin–orbit coupling moves r²SCAN's. The code is our DFT code, but for the crystal, the spin–orbit shifts and the glass's ε∞, which are VASP's.", "check_against_measurements": {"summary": "This method failed its check, against 20 barriers for holes by photoemission on MoS₂ and WS₂ of one or more layers. A change of insulator was 1.31 eV off (root mean square), where 0.5 was allowed and predicting no change gives 1.28. The values were 1.0 eV off, and the worst, one each of TiO₂ and ZnO, 2.5 eV. Three changes of channel on silica were 0.95 eV off, against 0.57. Six conduction edges by internal photoemission were from 0.4 eV too low to 1.4 eV too high. These figures are from before hydrogen was tethered to the anions in the melt. The channel's gap, which the barrier for electrons subtracts, is unchecked, as are the density, the permittivity and the bonds.", "properties": {}}, "caveats": ["The barriers rest on the dipoles of the film's faces, which the potential and the assumed amount of hydrogen set, and the standard errors leave that out. The potential feels no long-range field, and nothing keeps a film unpolarised. So a stack's barriers are for the film's middle, between faces whose own can differ by 2 eV. An insulator that is grown on a sheet may meet it quite differently, and its screening of the sheet's gap isn't included.", "A stack has a gap if r²SCAN gives it over 0.3 eV at its one k-point. The others are averaged in, and the mean is unsound if they are the majority.", "By our own rule, a cell is partly crystallised if its cations' strongest Bragg peak is over half a perfect crystal's. Glassy ones have 0.15 to 0.4 of it, and some lie between.", "The hybrid's gaps of these glasses can miss those of real films by about 2 eV either way. Silica's is 9.9 eV against a measured 8.9 (Afanas'ev and Stesmans, 2000).", "The quick quench leaves defects in some films, such as molecules of water, or silicon with under four anions."], "this_stack": {"electron_barrier_ev": 3.821, "hole_barrier_ev": 2.426, "r2scan_gap_at_one_k_point_ev": 2.088}, "mean_of_all_stacks": {"electron_barrier_ev": 4.102, "hole_barrier_ev": 2.145, "percent_with_a_gap": 100.0}, "partly_crystallised": false, "strongest_bragg_peak_of_the_cations": 0.146, "closest_pair_across_without_hydrogen": {"atoms": "S–Be", "angstrom": 2.56}, "hydrogens_on_no_anion": 0, "oxygens_with_two_or_more_hydrogens": 0, "quench_ps": 15.6, "structure_from_learned_potential": {"lattice_angstrom": [[11.0, 0.0, 0.0], [-5.5, 9.526, 0.0], [0.0, 0.0, 24.963]], "sites_fractional": [["Mo", 0.1497, 0.6617, 0.0737], ["S", 0.8167, 0.3277, 0.0118], ["S", 0.8159, 0.3291, 0.1363], ["Mo", 0.3163, 0.9944, 0.0736], ["S", 0.9833, 0.662, 0.0112], ["S", 0.9827, 0.6621, 0.1355], ["Mo", 0.1516, 0.1615, 0.0735], ["S", 0.8169, 0.8295, 0.0119], ["S", 0.8172, 0.8278, 0.1361], ["Mo", 0.317, 0.4955, 0.0734], ["S", 0.9814, 0.1615, 0.0135], ["S", 0.9845, 0.1622, 0.1362], ["Mo", 0.4816, 0.8264, 0.0743], ["S", 0.1494, 0.4948, 0.0115], ["S", 0.1512, 0.4965, 0.1362], ["Mo", 0.4836, 0.3286, 0.0727], ["S", 0.1507, 0.9948, 0.0112], ["S", 0.1505, 0.9951, 0.1359], ["Mo", 0.6495, 0.6611, 0.0735], ["S", 0.3166, 0.329, 0.0107], ["S", 0.3183, 0.3295, 0.1354], ["Mo", 0.8153, 0.9935, 0.0746], ["S", 0.483, 0.6618, 0.0112], ["S", 0.4827, 0.6606, 0.1361], ["Mo", 0.6489, 0.1611, 0.074], ["S", 0.3165, 0.8277, 0.0116], ["S", 0.3158, 0.8283, 0.1362], ["Mo", 0.8162, 0.495, 0.0734], ["S", 0.4833, 0.161, 0.011], ["S", 0.4822, 0.1626, 0.1356], ["Mo", 0.9838, 0.8288, 0.0735], ["S", 0.6509, 0.4954, 0.0107], ["S", 0.6492, 0.4935, 0.135], ["Mo", 0.9833, 0.3298, 0.0744], ["S", 0.6482, 0.9933, 0.0127], ["S", 0.6485, 0.9939, 0.1365], ["Be", 0.5144, 0.3938, 0.8672], ["Be", 0.7077, 0.3079, 0.6248], ["Be", 0.4985, 0.9334, 0.3683], ["Be", 0.2955, 0.3661, 0.8485], ["O", 0.8282, 0.8056, 0.8835], ["Be", 0.1606, 0.9531, 0.781], ["O", 0.0611, 0.3174, 0.5574], ["Be", 0.7805, 0.5914, 0.5079], ["O", 0.7562, 0.0941, 0.5085], ["O", 0.5406, 0.8068, 0.3778], ["O", 0.5423, 0.166, 0.7597], ["O", 0.5967, 0.5471, 0.8868], ["Be", 0.1125, 0.9614, 0.6651], ["O", 0.1461, 0.5077, 0.7544], ["O", 0.4222, 0.1185, 0.5686], ["O", 0.5917, 0.8445, 0.2696], ["O", 0.7119, 0.6491, 0.5482], ["O", 0.6163, 0.8845, 0.7708], ["Be", 0.459, 0.0765, 0.504], ["O", 0.9561, 0.2547, 0.7789], ["O", 0.8579, 0.1174, 0.6161], ["O", 0.2555, 0.717, 0.6828], ["O", 0.5989, 0.2292, 0.4991], ["O", 0.3477, 0.5158, 0.6917], ["Be", 0.6003, 0.3484, 0.3491], ["Be", 0.1385, 0.2334, 0.4503], ["Be", 0.7535, 0.6466, 0.8713], ["O", 0.4809, 0.9461, 0.5088], ["Be", 0.3289, 0.4931, 0.4373], ["Be", 0.8692, 0.8616, 0.4033], ["Be", 0.8811, 0.0693, 0.4727], ["O", 0.1026, 0.9863, 0.8327], ["Be", 0.1627, 0.1363, 0.8647], ["O", 0.0967, 0.713, 0.7764], ["O", 0.1665, 0.1189, 0.4349], ["Be", 0.4594, 0.0432, 0.7971], ["O", 0.0353, 0.0679, 0.9088], ["O", 0.7653, 0.3443, 0.8755], ["Be", 0.9823, 0.4081, 0.7838], ["Be", 0.9553, 0.9509, 0.7384], ["O", 0.0098, 0.4949, 0.8408], ["Be", 0.3504, 0.6516, 0.6689], ["Be", 0.9949, 0.4624, 0.6497], ["Be", 0.6833, 0.7918, 0.7744], ["O", 0.0074, 0.8684, 0.3909], ["O", 0.4676, 0.5909, 0.3103], ["O", 0.3402, 0.0471, 0.4637], ["O", 0.3037, 0.9581, 0.7892], ["Be", 0.346, 0.3906, 0.7216], ["O", 0.8139, 0.9536, 0.427], ["O", 0.653, 0.8749, 0.562], ["O", 0.3231, 0.4119, 0.5871], ["Be", 0.5412, 0.8297, 0.614], ["O", 0.7256, 0.7133, 0.3959], ["O", 0.2773, 0.5864, 0.4144], ["O", 0.7363, 0.1368, 0.7128], ["O", 0.9175, 0.0546, 0.7121], ["O", 0.4406, 0.6728, 0.6186], ["Be", 0.1174, 0.5549, 0.4172], ["O", 0.0956, 0.9587, 0.7257], ["Be", 0.6498, 0.5298, 0.5897], ["Be", 0.5286, 0.7449, 0.3194], ["Be", 0.3482, 0.3776, 0.5292], ["O", 0.6184, 0.0868, 0.3688], ["O", 0.3598, 0.2817, 0.8719], ["Be", 0.798, 0.6758, 0.7758], ["Be", 0.9366, 0.0583, 0.652], ["O", 0.819, 0.3876, 0.7681], ["Be", 0.1767, 0.3856, 0.5989], ["O", 0.0543, 0.4743, 0.4756], ["O", 0.5275, 0.9985, 0.8443], ["O", 0.2211, 0.937, 0.6346], ["O", 0.4568, 0.4939, 0.4135], ["Be", 0.5654, 0.3489, 0.4632], ["Be", 0.03, 0.0121, 0.5632], ["Be", 0.8715, 0.151, 0.7372], ["Be", 0.825, 0.4821, 0.7164], ["O", 0.5573, 0.4389, 0.3218], ["O", 0.192, 0.2947, 0.7327], ["Be", 0.9512, 0.3439, 0.4299], ["O", 0.095, 0.6936, 0.4305], ["O", 0.9112, 0.5801, 0.5235], ["Be", 0.8417, 0.4626, 0.5634], ["Be", 0.264, 0.0299, 0.583], ["O", 0.1444, 0.2572, 0.8375], ["O", 0.8373, 0.8291, 0.7668], ["Be", 0.712, 0.082, 0.6488], ["Be", 0.6562, 0.7486, 0.5307], ["O", 0.7371, 0.5605, 0.7303], ["O", 0.9202, 0.0122, 0.5274], ["O", 0.6906, 0.3537, 0.6821], ["O", 0.2827, 0.0341, 0.3626], ["Be", 0.3874, 0.7337, 0.4033], ["O", 0.6797, 0.4028, 0.5785], ["Be", 0.4333, 0.528, 0.6303], ["Be", 0.5337, 0.9464, 0.271], ["Be", 0.1451, 0.0084, 0.3899], ["Be", 0.4926, 0.0479, 0.5993], ["Be", 0.5069, 0.2785, 0.769], ["Be", 0.2889, 0.8988, 0.3422], ["Be", 0.6632, 0.8193, 0.4207], ["Be", 0.8098, 0.0282, 0.5596], ["Be", 0.7243, 0.2074, 0.4869], ["O", 0.5924, 0.3845, 0.814], ["O", 0.4764, 0.3747, 0.731], ["O", 0.638, 0.1091, 0.2615], ["O", 0.0225, 0.0009, 0.6263], ["Be", 0.2787, 0.5826, 0.7996], ["Be", 0.8806, 0.4541, 0.36], ["O", 0.1697, 0.0386, 0.5403], ["Be", 0.0891, 0.364, 0.4991], ["Be", 0.7544, 0.4235, 0.8211], ["O", 0.9762, 0.5518, 0.6897], ["Be", 0.3545, 0.8345, 0.5424], ["O", 0.5683, 0.774, 0.8654], ["Be", 0.7707, 0.6017, 0.4009], ["O", 0.0054, 0.4396, 0.3771], ["Be", 0.5344, 0.2794, 0.5471], ["Be", 0.0607, 0.6216, 0.4929], ["Be", 0.7164, 0.8531, 0.8869], ["Be", 0.0969, 0.2574, 0.7812], ["O", 0.3572, 0.8562, 0.4057], ["O", 0.8409, 0.605, 0.8285], ["Be", 0.5217, 0.6179, 0.8483], ["Be", 0.6138, 0.4509, 0.6866], ["O", 0.8815, 0.3805, 0.6042], ["Be", 0.5104, 0.8402, 0.8224], ["O", 0.1367, 0.7728, 0.3296], ["Be", 0.1773, 0.422, 0.7077], ["Be", 0.025, 0.7301, 0.379], ["Be", 0.9196, 0.3734, 0.8778], ["O", 0.8759, 0.5893, 0.3682], ["O", 0.69, 0.5201, 0.455], ["Be", 0.5979, 0.6033, 0.4413], ["Be", 0.6403, 0.9645, 0.72], ["Be", 0.992, 0.6171, 0.8191], ["Be", 0.9323, 0.122, 0.9114], ["O", 0.7747, 0.0113, 0.9013], ["Be", 0.2541, 0.8018, 0.7916], ["Be", 0.6928, 0.2491, 0.7323], ["O", 0.9739, 0.2787, 0.8999], ["O", 0.5916, 0.724, 0.4743], ["Be", 0.671, 0.2298, 0.3974], ["O", 0.4069, 0.8826, 0.6024], ["Be", 0.6756, 0.1736, 0.3182], ["O", 0.6209, 0.9207, 0.6626], ["O", 0.6383, 0.1467, 0.6163], ["Be", 0.2223, 0.0711, 0.483], ["Be", 0.6174, 0.9557, 0.5187], ["O", 0.6127, 0.6352, 0.7917], ["Be", 0.4743, 0.4965, 0.3538], ["Be", 0.5729, 0.5553, 0.2813], ["Be", 0.5967, 0.4992, 0.7692], ["O", 0.4634, 0.3466, 0.5116], ["O", 0.9987, 0.2303, 0.4532], ["Be", 0.388, 0.1176, 0.4071], ["O", 0.7923, 0.2875, 0.4371], ["Be", 0.2435, 0.8107, 0.4524], ["O", 0.0929, 0.3968, 0.6506], ["O", 0.2186, 0.7527, 0.513], ["Be", 0.2828, 0.8384, 0.6449], ["O", 0.3574, 0.5168, 0.8302], ["O", 0.6668, 0.6514, 0.2393], ["Be", 0.1187, 0.6324, 0.7243], ["O", 0.3477, 0.7422, 0.8055], ["O", 0.2456, 0.3764, 0.4812], ["O", 0.7305, 0.3274, 0.3374], ["Be", 0.9804, 0.9323, 0.8741], ["O", 0.5348, 0.2645, 0.4038], ["Be", 0.9471, 0.2785, 0.5986], ["O", 0.417, 0.9051, 0.3102], ["O", 0.5683, 0.5121, 0.6397], ["H", 0.1388, 0.6962, 0.3123], ["H", 0.7439, 0.6444, 0.2252], ["H", 0.6313, 0.8068, 0.2442], ["H", 0.6961, 0.1475, 0.2305], ["H", 0.0552, 0.2964, 0.876], ["H", 0.711, 0.0405, 0.8879], ["H", 0.6871, 0.2525, 0.8824], ["H", 0.4653, 0.9699, 0.8747]]}, "structure_after_r2scan": {"lattice_angstrom": [[11.0, 0.0, 0.0], [-5.5, 9.526, 0.0], [0.0, 0.0, 24.963]], "sites_fractional": [["Mo", 0.0746, 0.6262, 0.0781], ["S", 0.7417, 0.2928, 0.0155], ["S", 0.7413, 0.2925, 0.1404], ["Mo", 0.2415, 0.9589, 0.0782], ["S", 0.9076, 0.6262, 0.0153], ["S", 0.9076, 0.6264, 0.1405], ["Mo", 0.0759, 0.1257, 0.0781], ["S", 0.7413, 0.7929, 0.0149], ["S", 0.7406, 0.7939, 0.1397], ["Mo", 0.2416, 0.4592, 0.0778], ["S", 0.9099, 0.1271, 0.0164], ["S", 0.9082, 0.1256, 0.1404], ["Mo", 0.4074, 0.7917, 0.0776], ["S", 0.0751, 0.4605, 0.0156], ["S", 0.0755, 0.4598, 0.1407], ["Mo", 0.4083, 0.2928, 0.0776], ["S", 0.0755, 0.9587, 0.0157], ["S", 0.0749, 0.9589, 0.1409], ["Mo", 0.5746, 0.6259, 0.0775], ["S", 0.2413, 0.2923, 0.015], ["S", 0.2422, 0.2929, 0.1404], ["Mo", 0.741, 0.9594, 0.0774], ["S", 0.4077, 0.6252, 0.0148], ["S", 0.4084, 0.6257, 0.1403], ["Mo", 0.5743, 0.1258, 0.0778], ["S", 0.2408, 0.7923, 0.0153], ["S", 0.2417, 0.7922, 0.1407], ["Mo", 0.7408, 0.4595, 0.078], ["S", 0.4077, 0.1255, 0.0151], ["S", 0.4083, 0.1264, 0.1405], ["Mo", 0.9079, 0.7932, 0.078], ["S", 0.5748, 0.459, 0.015], ["S", 0.5738, 0.4594, 0.1403], ["Mo", 0.9089, 0.2936, 0.0781], ["S", 0.5737, 0.959, 0.015], ["S", 0.5735, 0.9583, 0.14], ["Be", 0.5277, 0.4043, 0.8672], ["Be", 0.7219, 0.3155, 0.624], ["Be", 0.5141, 0.9378, 0.3657], ["Be", 0.3066, 0.3774, 0.8519], ["O", 0.8382, 0.8156, 0.8837], ["Be", 0.1746, 0.971, 0.7823], ["O", 0.0761, 0.3221, 0.5564], ["Be", 0.7957, 0.5978, 0.5053], ["O", 0.7708, 0.0987, 0.5072], ["O", 0.5584, 0.8103, 0.3732], ["O", 0.5538, 0.174, 0.7591], ["O", 0.6107, 0.5578, 0.8861], ["Be", 0.1284, 0.9729, 0.6652], ["O", 0.1582, 0.5145, 0.7547], ["O", 0.4376, 0.1278, 0.5677], ["O", 0.6097, 0.8552, 0.2669], ["O", 0.725, 0.6539, 0.5453], ["O", 0.6334, 0.8934, 0.7706], ["Be", 0.4734, 0.0844, 0.5034], ["O", 0.968, 0.2602, 0.7795], ["O", 0.8698, 0.1217, 0.6144], ["O", 0.2685, 0.7247, 0.6826], ["O", 0.6155, 0.2365, 0.498], ["O", 0.361, 0.523, 0.6914], ["Be", 0.618, 0.349, 0.3477], ["Be", 0.1538, 0.2386, 0.4487], ["Be", 0.7661, 0.6571, 0.8703], ["O", 0.4954, 0.9552, 0.5096], ["Be", 0.3453, 0.4967, 0.4346], ["Be", 0.8858, 0.867, 0.4003], ["Be", 0.8962, 0.0729, 0.471], ["O", 0.1114, 0.0001, 0.8335], ["Be", 0.1677, 0.1465, 0.867], ["O", 0.1069, 0.7176, 0.7761], ["O", 0.1811, 0.1239, 0.4329], ["Be", 0.4708, 0.0524, 0.7973], ["O", 0.0408, 0.0767, 0.9111], ["O", 0.776, 0.3527, 0.8759], ["Be", 0.9938, 0.4136, 0.7841], ["Be", 0.967, 0.958, 0.7382], ["O", 0.0222, 0.5002, 0.8416], ["Be", 0.3622, 0.6579, 0.6681], ["Be", 0.0095, 0.4661, 0.6489], ["Be", 0.6957, 0.7954, 0.7738], ["O", 0.0243, 0.8736, 0.3881], ["O", 0.4976, 0.5982, 0.305], ["O", 0.3565, 0.0561, 0.4624], ["O", 0.3134, 0.9683, 0.7909], ["Be", 0.3619, 0.4006, 0.7225], ["O", 0.8301, 0.9584, 0.4246], ["O", 0.6648, 0.8777, 0.56], ["O", 0.3374, 0.4156, 0.5864], ["Be", 0.5539, 0.8344, 0.613], ["O", 0.7426, 0.7184, 0.3924], ["O", 0.2947, 0.591, 0.4116], ["O", 0.7497, 0.144, 0.7118], ["O", 0.928, 0.06, 0.7114], ["O", 0.4511, 0.678, 0.6174], ["Be", 0.1355, 0.56, 0.4148], ["O", 0.1092, 0.9689, 0.7261], ["Be", 0.6648, 0.5376, 0.5882], ["Be", 0.5532, 0.7504, 0.3154], ["Be", 0.3636, 0.3826, 0.5282], ["O", 0.6394, 0.09, 0.3661], ["O", 0.3731, 0.2937, 0.8738], ["Be", 0.8317, 0.6869, 0.7733], ["Be", 0.9492, 0.065, 0.6513], ["O", 0.8311, 0.3938, 0.7681], ["Be", 0.1901, 0.3878, 0.599], ["O", 0.0716, 0.4802, 0.4739], ["O", 0.5396, 0.0076, 0.8439], ["O", 0.2369, 0.9485, 0.6347], ["O", 0.4721, 0.4974, 0.4092], ["Be", 0.5823, 0.3536, 0.4614], ["Be", 0.0457, 0.02, 0.5625], ["Be", 0.8835, 0.1571, 0.7374], ["Be", 0.8387, 0.4871, 0.7158], ["O", 0.5758, 0.439, 0.3201], ["O", 0.2088, 0.3051, 0.736], ["Be", 0.9677, 0.3492, 0.4287], ["O", 0.1149, 0.6992, 0.4273], ["O", 0.9262, 0.5861, 0.5211], ["Be", 0.8577, 0.4703, 0.5621], ["Be", 0.2796, 0.0414, 0.5829], ["O", 0.1542, 0.2702, 0.8413], ["O", 0.8509, 0.833, 0.7664], ["Be", 0.7251, 0.0885, 0.6478], ["Be", 0.6682, 0.7524, 0.5277], ["O", 0.7544, 0.5699, 0.7304], ["O", 0.9333, 0.0141, 0.5262], ["O", 0.705, 0.3617, 0.6813], ["O", 0.2994, 0.0406, 0.3603], ["Be", 0.4085, 0.7387, 0.4016], ["O", 0.6953, 0.4106, 0.5775], ["Be", 0.447, 0.5342, 0.6294], ["Be", 0.5512, 0.9575, 0.2679], ["Be", 0.1611, 0.014, 0.3881], ["Be", 0.5062, 0.055, 0.5983], ["Be", 0.5198, 0.2881, 0.7687], ["Be", 0.3029, 0.9123, 0.3333], ["Be", 0.6796, 0.8245, 0.4172], ["Be", 0.8225, 0.0301, 0.5582], ["Be", 0.7398, 0.2128, 0.4859], ["O", 0.6053, 0.394, 0.8138], ["O", 0.4929, 0.3851, 0.73], ["O", 0.6594, 0.1195, 0.2595], ["O", 0.0386, 0.0114, 0.6258], ["Be", 0.2894, 0.5919, 0.8004], ["Be", 0.8995, 0.4595, 0.3579], ["O", 0.1868, 0.051, 0.5395], ["Be", 0.1061, 0.3704, 0.498], ["Be", 0.7655, 0.4301, 0.8208], ["O", 0.9889, 0.5548, 0.689], ["Be", 0.368, 0.8408, 0.542], ["O", 0.577, 0.7819, 0.8657], ["Be", 0.7883, 0.6073, 0.3978], ["O", 0.0228, 0.4434, 0.3755], ["Be", 0.5512, 0.2877, 0.5458], ["Be", 0.0763, 0.6271, 0.4908], ["Be", 0.7236, 0.8599, 0.8883], ["Be", 0.1112, 0.2686, 0.7839], ["O", 0.3835, 0.8631, 0.4074], ["O", 0.8563, 0.6144, 0.8284], ["Be", 0.5307, 0.6265, 0.8476], ["Be", 0.6284, 0.4596, 0.6858], ["O", 0.897, 0.3866, 0.6027], ["Be", 0.5237, 0.8488, 0.8213], ["O", 0.1534, 0.7808, 0.3252], ["Be", 0.1912, 0.4288, 0.7084], ["Be", 0.0438, 0.7365, 0.3763], ["Be", 0.9293, 0.3804, 0.8791], ["O", 0.8946, 0.5949, 0.3655], ["O", 0.7063, 0.5256, 0.452], ["Be", 0.6131, 0.6074, 0.4378], ["Be", 0.6551, 0.9698, 0.719], ["Be", 0.0065, 0.6232, 0.82], ["Be", 0.935, 0.1279, 0.9143], ["O", 0.7775, 0.0171, 0.9037], ["Be", 0.2644, 0.8114, 0.7909], ["Be", 0.7047, 0.2548, 0.7318], ["O", 0.9804, 0.2856, 0.9037], ["O", 0.6052, 0.7281, 0.4706], ["Be", 0.6893, 0.2317, 0.3956], ["O", 0.4188, 0.8896, 0.6021], ["Be", 0.6984, 0.1802, 0.3162], ["O", 0.6339, 0.9268, 0.6614], ["O", 0.6522, 0.1542, 0.6154], ["Be", 0.2376, 0.0781, 0.4817], ["Be", 0.6307, 0.9614, 0.5175], ["O", 0.6125, 0.6406, 0.7902], ["Be", 0.4914, 0.4988, 0.3493], ["Be", 0.6085, 0.5628, 0.2808], ["Be", 0.6129, 0.5124, 0.7693], ["O", 0.4808, 0.3549, 0.5098], ["O", 0.014, 0.2348, 0.452], ["Be", 0.4051, 0.1209, 0.4054], ["O", 0.8085, 0.2914, 0.4359], ["Be", 0.2634, 0.8123, 0.4504], ["O", 0.1083, 0.4017, 0.6507], ["O", 0.2342, 0.7571, 0.5114], ["Be", 0.2968, 0.8475, 0.6449], ["O", 0.3645, 0.5265, 0.8329], ["O", 0.7234, 0.6576, 0.2442], ["Be", 0.1313, 0.6369, 0.7239], ["O", 0.3597, 0.7528, 0.8043], ["O", 0.2621, 0.3822, 0.4796], ["O", 0.7504, 0.3322, 0.3361], ["Be", 0.9885, 0.9431, 0.8752], ["O", 0.5525, 0.266, 0.4021], ["Be", 0.9573, 0.2814, 0.5956], ["O", 0.4332, 0.9152, 0.3071], ["O", 0.5846, 0.5218, 0.6385], ["H", 0.1558, 0.7042, 0.3078], ["H", 0.809, 0.6545, 0.2441], ["H", 0.6677, 0.8406, 0.2417], ["H", 0.6925, 0.1731, 0.227], ["H", 0.0635, 0.3038, 0.8805], ["H", 0.7137, 0.0446, 0.8886], ["H", 0.6976, 0.2606, 0.8828], ["H", 0.4743, 0.9742, 0.8736]]}, "definitions": "The barrier for holes is the channel's valence edge less the insulator's, and that for electrons is the insulator's conduction edge less the channel's. By our own rule, the glass's valence edge passes over one filled level for every 20 anions, which in oxides usually puts it 0.2 to 0.7 eV under the highest, and with nitrogen can put it further. Its conduction edge passes over up to as many empty levels that are spread over fewer than ten atoms.", "run_times": ["r²SCAN and HSE06 on the channel in our DFT code, 2 runs (3 to 12 atoms): 8 to 30 s each on 16 vCPUs (AMD EPYC, Intel Xeon).", "melt, quench and vibrations of the glass with PET-MAD, 6 runs (152 atoms): 3,662 to 5,825 s each on 4 vCPUs (AMD EPYC).", "r²SCAN relaxation of the glass in our DFT code, 6 runs (152 atoms): 61 to 230 s each on 16 vCPUs (AMD EPYC, Intel Xeon).", "levels of the glass in our DFT code, once with HSE06 and twice with dielectric-dependent PBE0, 6 runs (152 atoms): 126 to 235 s each on 16 vCPUs (AMD EPYC, Intel Xeon).", "melt and quench of the film with PET-MAD, 16 runs (180 atoms): 1,250 to 4,261 s each on 4 vCPUs (AMD EPYC, Intel Xeon).", "relaxation of the sheet on the film with PET-MAD and D3, 16 runs (216 atoms): 590 to 1,308 s each on 4 vCPUs (AMD EPYC, Intel Xeon).", "r²SCAN+rVV10 relaxation of the stack in our DFT code, 16 runs (216 atoms): 37 to 129 s each on 16 vCPUs (AMD EPYC, Intel Xeon)."]}